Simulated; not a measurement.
{"formula": "Zn2SnO4", "space_group": "P4_122", "property": "a dopant's or impurity's charge states, levels and formation energy", "of": {"defect": "Ca on Zn's site", "site": ["Zn", "4c", 0.2538, 0.2538, 0.375]}, "series": ["Guests on Zn's site in Zn2SnO4 (P4_122)", "Ca on Zn's site in different crystals"], "results": {"r²SCAN": {"method": {"name": "r²SCAN supercell at one k-point, searched from several starting structures in PBEsol, corrected for its size, and set against HSE06's band edges, with the energies of the states that are stable or nearly so from a larger supercell of 280 atoms", "program": "VASP 6.6.1 for the supercells and the alignment of the band edges, and our DFT code for the host's permittivities, gap in HSE06 and competing phases, with our own scripts for the search, the relaxations and the size correction", "known_error": "As it's run here, against 16 measured levels of s and p elements on a site (12 in Si or Ge), this method was 0.09 eV off on average, or 7% of the gap (34% at worst), where guessing mid-gap is 31% off. That passed our mark. It gave no value for 2 more. The tests of the method as it's run here weren't blind: the calculation, and our rules for which values count, were refined after results on those cases had been seen, though nothing was fitted to them. Formation energies were checked only for 8 interstitial 3d metals in Si, and were 0.43 eV (16%) from measured ones on average, and mostly too low.", "formation_energies": "They are VASP's, all lowered by 0.08 eV, which is our DFT code's difference from it on single points at a charge of 0, each with its own elements. That is because VASP's PAW files here are lighter."}, "values": {"host_band_gap_in_HSE06_eV": 3.27, "stable_charges": [0], "transition_levels": [], "formation_energy_with_fermi_level_at_valence_band_top_eV": {"0": 0.57}, "formation_energy_with_fermi_level_in_mid_gap_eV": 0.57, "growth_for_these_energies": {"favours_the_defect": "most", "chemical_potentials_from_elements_at_0_K_eV": {"Ca": -5.77, "Zn": -2.18}, "in_equilibrium_with": ["the phases into which the crystal would decompose, in its place", "solid ZnO from the Materials Project", "solid SnO₂ from the Materials Project", "solid CaSnO₃ from the Materials Project"]}}, "bader_charges": {"method": "Bader's partition of r²SCAN's density in our DFT code, on VASP's structures and spins, in units of e. They are usually much smaller than formal charges.", "by_the_cell's_charge": {"0": {"guest": 1.59, "atom_that_it_replaces": 1.35, "nearest_neighbours": [{"element": "O", "count": 4, "mean_charge": -1.35, "in_the_perfect_crystal": -1.31}]}}}, "second_code": {"method": "Our DFT code repeated the stable states in r²SCAN as single points on VASP's structures and spins, with its own PAW files and its own energies of the elements. It then searched each for a lower electronic state, with the spin free and the atoms held. The structures, the band edges, any change in a larger supercell and any hydrogen-like estimate are taken from the first calculation, so those aren't checked. For a localised carrier only the closed shell at its structure was repeated, since its energy is taken from that.", "formation_energy_from_the_elements_in_mid_gap": {"VASP_eV": -2.93, "dft_eV": -3.01, "difference_as_percent": -2.9}, "search_by_charge": {"0": "It found no state more than 0.05 eV lower."}}}, "HSE06": {"method": {"name": "HSE06 supercell at one k-point, with the atoms relaxed from where r²SCAN left them after a search in PBEsol, and also from where the other hybrid did, and corrected for its size, with r²SCAN's changes of energy in a larger supercell of 280 atoms", "program": "Our DFT code, after the semilocal runs in VASP 6.6.1, with our own scripts for the search, the relaxations and the size correction", "known_error": "As it's run here, against 18 measured levels of s and p elements on a site (13 in Si or Ge), this method was 0.08 eV off on average, or 9% of the gap (36% at worst), and mostly too high, where guessing mid-gap is 32% off. That passed our mark. The tests of the method as it's run here weren't blind: the calculation, and our rules for which values count, were refined after results on those cases had been seen, though nothing was fitted to them."}, "values": {"stable_charges": null, "transition_levels": null}}, "DD-RSH-CAM": {"method": {"name": "DD-RSH-CAM supercell at one k-point, with the atoms relaxed from where r²SCAN left them after a search in PBEsol, and corrected for its size, with r²SCAN's changes of energy in a larger supercell of 280 atoms", "program": "Our DFT code, after the semilocal runs in VASP 6.6.1, with our own scripts for the search, the relaxations and the size correction", "known_error": "As it's run here, against 16 measured levels of s and p elements on a site (13 in Si or Ge), this method was 0.10 eV off on average, or 10% of the gap (42% at worst), and mostly too high, where guessing mid-gap is 31% off. That passed our mark. It gave no value for 2 more. The tests of the method as it's run here weren't blind: the calculation, and our rules for which values count, were refined after results on those cases had been seen, though nothing was fitted to them."}, "values": {"host_band_gap_eV": 4.78, "stable_charges": null, "transition_levels": [{"charges": "+1/0", "above_valence_band_eV": null, "below_conduction_band_eV": null}]}}}, "agreement": "This defect has settled charges or levels only in r²SCAN, so no other functional confirms them.", "formation_energy_from_the_elements_in_mid_gap": {"about": "The guest comes from its element at 0 K, and any atom that it replaces returns to its own, so no compound limits their chemical potentials. The Fermi level is in the middle of HSE06's gap, and each method has its own lowest charge there. The elements have r²SCAN's structures and magnetic orders in each method, but for weak moments and moves worth under 0.05 eV, and any change that r²SCAN found in a larger supercell is added in each. Unless it's noted otherwise, the r²SCAN and rev-vdW-DF2 values are VASP's, shifted by our DFT code's difference from it on single points in r²SCAN. The HSE06 value comes from the same code and supercells as its levels, with no dispersion forces. The rev-vdW-DF2 value comes from single points in VASP on r²SCAN's structures and spins, at each charge within 0.5 eV of the lowest in r²SCAN. HSE06's and rev-vdW-DF2's formation energies haven't been checked against measurements.", "r²SCAN": {"program": "VASP, shifted towards our DFT code", "charge": 0, "energy_eV": -3.01}, "HSE06": {"no_value": "It isn't settled in this method."}, "rev-vdW-DF2": {"program": "VASP, shifted towards our DFT code", "charge": 0, "energy_eV": -2.94}, "agreement": {"on_the_sign": "they agree", "spread_eV": 0.07, "spread_as_percent_of_the_mean_size": 2}}, "explaining_quantities": {"about": "These are for the first supercell, and the charges that came out stable, except those whose energy is only an estimate. Each functional relaxes from the last one's structure, and stops once it's predicted to gain under 8 meV more (16 in r²SCAN, after its first step), so distances may be a few hundredths of an Å off its own minimum, or still the last one's. One k-point can split bonds that should be equal, by as much as 6% for a soft centre in a narrow gap, and so a splitting of that size doesn't show a real distortion. A guest's move off its site may be false too. Orbitals are Kohn–Sham ones at the supercell's one k-point, which misses the band edges, and count from that functional's own valence-band top with no correction for the cell's charge, so they aren't transition levels. The nearest atoms needn't all be bonded.", "host_band_edges_on_r²SCAN's_structure_with_the_mean_potentials_aligned": {"r²SCAN": {"valence_band_top_eV": 0.0, "conduction_band_bottom_eV": 2.01}, "HSE06": {"valence_band_top_eV": -0.96, "conduction_band_bottom_eV": 2.31}}, "host_static_permittivity_in_r²SCAN_principal_values": [10.9, 10.9, 10.9], "r²SCAN": {"moments_and_shares": "within VASP's atomic spheres", "nearest_atoms_of_the_replaced_atom_Å": {"O": [1.97, 1.97, 2.01, 2.02]}, "by_charge": {"+1": {"is_settled": false, "nearest_atoms_Å": {"O": [2.15, 2.18, 2.18, 2.2]}, "guest_off_its_site_Å": 0.04, "largest_move_of_a_host_atom_Å": 0.3, "percent_of_the_trapped_carrier_on_the_guest": 0}, "0": {"nearest_atoms_Å": {"O": [2.17, 2.17, 2.19, 2.2]}, "guest_off_its_site_Å": 0.02, "largest_move_of_a_host_atom_Å": 0.21, "the_cell's_moment_μB": 0, "highest_filled_orbital": {"eV": 0.0, "percent_on_the_guest": 0}, "lowest_empty_orbital": {"eV": 2.79, "percent_on_the_guest": 0}}}}, "HSE06": {"moments_and_shares": "Hirshfeld's and Voronoi's, in our DFT code", "nearest_atoms_of_the_replaced_atom_Å": {"O": [1.98, 1.98, 2.02, 2.02]}, "by_charge": {"0": {"is_settled": false, "nearest_atoms_Å": {"O": [2.15, 2.15, 2.18, 2.18]}, "guest_off_its_site_Å": 0.02, "largest_move_of_a_host_atom_Å": 0.19, "the_cell's_moment_μB": 0, "highest_filled_orbital": {"eV": -0.01, "percent_on_the_guest": 0}, "lowest_empty_orbital": {"eV": 4.09, "percent_on_the_guest": 0}}}}, "DD-RSH-CAM": {"moments_and_shares": "Hirshfeld's and Voronoi's, in our DFT code", "nearest_atoms_of_the_replaced_atom_Å": {"O": [1.99, 1.99, 2.03, 2.03]}, "by_charge": {"+1": {"is_settled": false, "nearest_atoms_Å": {"O": [2.12, 2.15, 2.15, 2.26]}, "guest_off_its_site_Å": 0.21, "largest_move_of_a_host_atom_Å": 0.22, "the_cell's_moment_μB": 1, "moment_on_the_guest_μB": 0.01, "highest_filled_orbital": {"eV": 0.0, "percent_on_the_guest": 0}, "lowest_empty_orbital": {"eV": 3.07, "percent_on_the_guest": 2}}, "0": {"is_settled": false, "nearest_atoms_Å": {"O": [2.16, 2.16, 2.19, 2.19]}, "guest_off_its_site_Å": 0.02, "largest_move_of_a_host_atom_Å": 0.18, "the_cell's_moment_μB": 0, "highest_filled_orbital": {"eV": -0.01, "percent_on_the_guest": 0}, "lowest_empty_orbital": {"eV": 5.58, "percent_on_the_guest": 0}}}}}, "structure": {"host": {"relaxed_in": "r²SCAN", "relaxed_by": "our DFT code", "cell": {"a": 6.133, "c": 8.615}, "sites": [["Zn", "4a", 0, 0.225, 0], ["Zn", "4c", 0.2538, 0.2538, 0.375], ["Sn", "4b", 0.5, 0.2339, 0], ["O", "8d", 0.0103, 0.2554, 0.7561], ["O", "8d", 0.2574, 0.4776, 0.9901]], "starting_structure": "a calculated one from the Alexandria database"}, "defect_in_r²SCAN": {"supercell_vectors_Å": [[6.133, 6.133, -8.615], [6.133, -6.133, -8.615], [-6.133, 6.133, -8.615]], "the_16_nearest_atoms_from_the_guest_by_charge_Å": {"+1, not settled": [["O", -1.75, 0.04, -1.25], ["O", 0.0, 1.8, 1.23], ["O", 1.79, 0.03, -1.25], ["O", -0.1, -1.83, 1.21], ["O", 2.94, -1.59, 1.03], ["Zn", -3.0, -1.51, -1.08], ["O", 2.99, 1.67, 0.98], ["O", 1.36, 0.05, 3.3], ["O", -1.47, 0.04, 3.26], ["O", 0.03, -1.45, -3.27], ["O", 1.66, 3.02, -1.0], ["O", -1.61, 3.03, -1.04], ["O", -1.59, -3.08, -0.94], ["Zn", -1.58, -3.04, 1.1], ["Sn", -3.04, 1.57, -1.12], ["Sn", 1.54, -3.06, 1.1]], "0": [["O", 0.01, -1.77, 1.26], ["O", -1.77, 0.0, -1.25], ["O", 0.01, 1.8, 1.25], ["O", 1.81, 0.0, -1.25], ["Zn", -1.56, -2.99, 1.1], ["Zn", -2.99, -1.57, -1.1], ["O", -1.62, 2.99, -1.04], ["O", 1.65, 2.99, -0.98], ["O", 2.99, 1.65, 0.98], ["O", 3.0, -1.62, 1.04], ["O", 0.04, -1.48, -3.27], ["O", 0.05, 1.38, -3.32], ["O", 1.38, 0.05, 3.32], ["O", -1.47, 0.04, 3.28], ["Sn", -3.05, 1.54, -1.11], ["Sn", 1.54, -3.06, 1.11]]}}}, "notes": {"on all the methods": ["Charges from +2 to −2 were calculated, in a supercell of 112 atoms whose images lie 12.2 Å apart. There, at one mean-value k-point, away from Γ, VASP relaxed 55 defect structures with PBEsol, and then, with r²SCAN, the best at each charge that the defect held. A relaxation stops, often at its first step in the second functional, once it is predicted to gain under 4 meV more in the first or 8 meV in the second (16 after its first step), and that gain is counted. One that runs out of steps may have up to 50 meV left. The size correction (after Kumagai and Oba) uses a static permittivity of 10.9. Of the structures in PBEsol, 4 began from random distortions on the reported site, at a charge of 0. Where PBEsol left other forms near the best there, the lowest few were relaxed in r²SCAN too. That stage found no clearly lower state that is counted. Each of two sites of Zn had its own search through the charges. The numbers here are for the site Zn2, on which the defect costs least in r²SCAN, to within 0.1 eV, in mid-gap.", "An electron that might trap itself beside it wasn't sought.", "An element's sites are numbered in the order in which the structure lists them.", "Every value leaves out spin–orbit coupling, which in r²SCAN hardly changes the host's gap.", "The host was relaxed with its symmetry kept. On a coarser k-mesh that both codes took, VASP's gap with the supercell's PAW files differs from our DFT code's in HSE06 by −0.052 eV (−1.6%), and in DD-RSH-CAM by −0.070 eV (−1.5%). The conduction-band bottom is set by our DFT code's gap, so depths below it from VASP's cells would change by as much against VASP's own.", "DD-RSH-CAM's share of exact exchange comes from the electronic permittivity in r²SCAN, and wasn't made self-consistent. Fitted to the screening in the random-phase approximation on r²SCAN's bands, its inverse range is 1.46 Å⁻¹.", "The search can still miss a lower structure. In 91 settled defects of a random sample, twelve further random starting structures at each charge that they held lowered the least energy at some Fermi level by over 0.1 eV in 11, in r²SCAN's first supercell. The median of those falls was 0.4 eV (17% of the gap), and the largest 1.9 eV. Counting unstable charges too, 27 of 424 states fell by over 0.1 eV. This record's values include no such further random structures.", "To scale any error here, 0.1 eV is 3.1% of this crystal's gap in HSE06. The tests and other runs of ours that the methods' notes cite mostly used earlier builds of the programs."], "on r²SCAN": ["Aligned by the mean electrostatic potential, HSE06's valence-band top lies 0.96 eV below r²SCAN's, and its conduction-band bottom 0.30 eV above r²SCAN's, whose gap is 2.01 eV with the supercell's settings. Unless it is said below, a deep level stays put while those edges move, so its depth changes by that edge's shift.", "With r²SCAN, VASP also relaxed the states that are stable or nearly so in a larger supercell, of 280 atoms whose images lie 16.2 Å apart, and corrected them likewise. That changed their energies by −0.01 eV at +1 with the hole trapped and −0.06 eV at 0. The results include those changes, while the structures and the relaxation that follows a capture are the first cell's. Any other charge takes the change of the nearest one that was repeated without a trapped carrier. Counting from the valence-band top, the first cell alone gave (+1/0) at 0.58 eV. Not all of that is settled.", "At a charge of 0, it has 4 O at 2.17 to 2.20 Å, where Zn had 4 O at 1.97 to 2.02 Å. At a charge of +1 the defect has the localised hole. 35% of its orbital is on one Zn, with 50% in all on four O nearby. The Zn's 6 bonds to O, of 2.00 to 2.23 Å, change by between −0.17 and +0.03 Å.", "These energies put the crystal 7 meV per atom above its competing phases of other formulas, which is within the functional's error, so it is taken as level with them, which narrows the chemical potentials' range or fixes them.", "The following capture's numbers are only for information, and aren't settled, since the energy of one of its two charges isn't. At a charge of +1 the defect can capture an electron from the conduction-band bottom, which frees 2.73 eV. The atoms then move, by 1.7 amu^½ Å in mass-weighted distance, and give 0.71 eV to phonons, so the emission peaks at 2.03 eV. Of that relaxation, 0.25 eV is the correction for the cell's size, mostly for the ions' polarisation beyond it. The motion and its forces are only those within the cell. By the forces that set off that motion, the phonons' mean energy is 65 meV, and so the Huang–Rhys factor is 11. That makes the band 0.50 eV wide at half its height in the cold, and 0.55 eV at 300 K. The two states' parabolas cross 1.5 eV up, which is the classical barrier to capture without light. Any error in HSE06's gap passes into these energies.", "The levels on the other site are only for information, and are from r²SCAN's energies in the first supercell, counted from HSE06's valence-band top. On Zn1 it costs 0.19 eV more in mid-gap, and has (+1/0) at 0.48 eV.", "A hole traps itself beside it by 0.54 eV, and in the perfect crystal by 0.42 eV, so the defect hardly binds it, and the energy and levels at a charge of +1 aren't counted.", "These numbers aren't settled, and are only for information. With the Fermi level at the valence-band top, the formation energy came out at 1.70 eV at a charge of +2 and 0.04 eV at +1. A localised carrier's energy is from an orbital of the distorted cell without it, and moves with its band edge from r²SCAN to HSE06. Counted from the valence-band top, the runs put the level (+1/0) at 0.54 eV.", "O₂ is taken as no richer than at 1000 K and 1 bar, and all else is at 0 K.", "In GaN, two holes that spread as far over their neighbours as this one still came out about 0.2 eV too deep, or 6% of its gap, in the larger supercell. HSE06 often makes so wide a gap too narrow, by a few tenths of an eV or, in the widest, by over 2 eV, so levels may lie further from one edge or both than is given, and one just inside the true gap may be missed. The edges' error also passes into the formation energies of charged states, and of those with a shallow or localised carrier.", "The chemical potentials rest on energies at 0 K in r²SCAN, by our DFT code, of the elements, the host and any competing phases, each relaxed within its symmetry and searched for lower magnetic states in small cells. Those phases were picked from lists of known and predicted crystals by earlier calculations and learned potentials' estimates, so one may have been missed. Unmeasured cells that seem to be only the host with a little of the guest weren't counted.", "The formation energy depends only on the difference between the two chemical potentials, and other pairs may give the same.", "Only the nearest neighbours are listed, so longer bonds may be left out."], "on HSE06": ["Our DFT code then relaxed the perfect cell and four of the defect's structures in HSE06, on the same lattice. The perfect cell's atoms moved by up to 0.02 Å, which gained 0.13 eV, and the defect's structures were given the same moves beforehand. The valence-band top and the gap of 3.31 eV are HSE06's by our DFT code for the crystal's own cell, whose atoms were relaxed likewise, but on a k-mesh and with its symmetry kept. That widened the gap by 0.04 eV.", "At each structure's end our DFT code searched for a lower electronic state, with the net spin free. The atoms were held in that search, so it can miss a state that is lower only once they have moved. For the states that count it found none more than 0.03 eV lower.", "At a charge of +1 the defect was also relaxed from the structure and spin that it has in DD-RSH-CAM, which gave no clearly lower state that it holds tightly.", "With r²SCAN, VASP also relaxed the states that are stable or nearly so in a larger supercell, of 280 atoms whose images lie 16.2 Å apart, and corrected them likewise. That changed their energies by −0.01 eV at +1 and −0.06 eV at 0. HSE06 wasn't run in that cell, and its energies at those charges are given the same changes. Any other charge takes the change of the nearest one that was repeated without a trapped carrier. Where its own hole is spread and not trapped, that state takes the change of the one without it.", "Its levels in HSE06 aren't settled, since the study in r²SCAN, with self-interaction taken out, traps a hole on it, and the hybrid binds it less than that study does, and by under 0.6 eV if at all, starting from a structure from that study.", "Counting from the valence-band top, the study from r²SCAN's energies, in HSE06's gap of 3.27 eV on r²SCAN's structure, has (+1/0) at 0.54 eV. That study's energy at a charge of +1 isn't plain r²SCAN's, whose self-interaction tends to spread a carrier. The trapped hole's energy is taken from its orbital, as calculated in the same structure without that carrier. Not all of that study's levels are settled.", "These further numbers aren't settled. By HSE06's own states, at +2, +1 and 0, (+1/0) lies 0.14 eV above the valence-band top. The energy of so spread a hole depends on the cell. At its one k-point, the perfect crystal's highest filled level lies 0.04 eV below the valence-band top, and the hole gains up to 0.10 eV by exchange with itself."], "on DD-RSH-CAM": ["Our DFT code then relaxed the perfect cell and three of the defect's structures in DD-RSH-CAM, on the same lattice. The perfect cell's atoms moved by up to 0.04 Å, which gained 0.55 eV, and the defect's structures were given the same moves beforehand. The valence-band top and the gap of 4.78 eV are DD-RSH-CAM's by our DFT code for the crystal's own cell, whose atoms were relaxed likewise, but on a k-mesh and with its symmetry kept. That widened the gap by 0.08 eV. DD-RSH-CAM's share of exact exchange falls from 100% at short range to 24% at long range, which is the inverse of the crystal's electronic permittivity, and is half way between at 0.3 Å.", "The study in r²SCAN has these doubts. A hole traps itself beside it by 0.54 eV, and in the perfect crystal by 0.42 eV, so the defect hardly binds it, and the energy and levels at a charge of +1 aren't counted. The hybrid started only from its structures, so a level beside a charge of +1 isn't settled here either.", "At each structure's end our DFT code searched for a lower electronic state, with the net spin free. The atoms were held in that search, so it can miss a state that is lower only once they have moved. For the states that count it found none more than 0.03 eV lower.", "With r²SCAN, VASP also relaxed the states that are stable or nearly so in a larger supercell, of 280 atoms whose images lie 16.2 Å apart, and corrected them likewise. That changed their energies by −0.01 eV at +1 and −0.06 eV at 0. DD-RSH-CAM wasn't run in that cell, and its energies at those charges are given the same changes. Any other charge takes the change of the nearest one that was repeated without a trapped carrier. Where its own hole is spread and not trapped, that state takes the change of the one without it.", "As the Fermi level rises through the gap, the defect's charge seems to go from +1 to 0. (+1/0) isn't settled, and came out 0.96 eV above the valence-band top and 3.81 eV below the conduction-band bottom. No negative state was found to be stable in the gap.", "Counting from the valence-band top, the study from r²SCAN's energies, in HSE06's gap of 3.3 eV, has (+1/0) at 0.54 eV. That puts (+1/0) 2.73 eV below HSE06's conduction-band bottom. That study's energy at a charge of +1 isn't plain r²SCAN's, whose self-interaction tends to spread a carrier. The trapped hole's energy is taken from its orbital, as calculated in the same structure without that carrier. Not all of that study's levels are settled.", "At a charge of 0, it has 4 O at 2.16 to 2.19 Å, where Zn had 4 O at 1.99 to 2.04 Å. At a charge of +1, with one unpaired electron and 81% of the atoms' spin on one O, it has 4 O at 2.12 to 2.26 Å, where Zn had 4 O at 1.99 to 2.04 Å.", "At a charge of +2 it can rearrange, but the best such structure that was found misses being stable by 0.17 eV where it comes nearest: it has 4 O at 2.13 to 2.43 Å, where Zn had 4 O at 1.99 to 2.04 Å (of which 1 O is now 3.08 Å away), and lies 1.1 Å off the site, and one O atom has moved 1.5 Å off its site, and two O have formed a bond of 1.44 Å.", "The defect's own relaxation in DD-RSH-CAM gained 0.17 eV at +2, 0.35 eV at +1 and 0.04 eV at 0. With self-interaction taken out, the study in r²SCAN traps a hole 0.54 eV from the valence-band top, at a charge of +1. Methods can differ by half an eV or more on such a carrier, even on one structure.", "The following capture's numbers are only for information, and aren't settled, since its level isn't. At a charge of +1 the defect can capture an electron from the conduction-band bottom, which frees 3.81 eV. The atoms then move, by 2.8 amu^½ Å in mass-weighted distance, and give 1.31 eV to phonons, so the emission peaks at 2.50 eV. Of that relaxation, 0.28 eV is the correction for the cell's size, mostly for the ions' polarisation beyond it. The motion and its forces are only those within the cell. By the forces that set off that motion, the phonons' mean energy is 49 meV, and so the Huang–Rhys factor is 27. That makes the band 0.60 eV wide at half its height in the cold, and 0.70 eV at 300 K. The two states' parabolas cross 1.2 eV up, which is the classical barrier to capture without light. Any error in DD-RSH-CAM's gap passes into these energies.", "The levels on the other site are only for information, and are from r²SCAN's energies in the first supercell, counted from HSE06's valence-band top. On Zn1 it costs 0.19 eV more in mid-gap, and has (+1/0) at 0.48 eV.", "In our tests on oxides of Zn, Cd or main-group metals, DD-RSH-CAM's gap was usually wider than the measured one, in nine of them by 0.7 eV on average. So this gap may be too wide, and levels may lie nearer one edge or both than is given.", "The search can miss holes that are trapped on separate anions, and the hybrid was given a further start for them only where its notes say so, on one choice of atoms. So a state with several holes may lie lower than any here, by some tenths of an eV or more, which would move or add levels on the valence band's side.", "Only the nearest neighbours are listed, so longer bonds may be left out."]}, "run_times": ["HSE06 single point, with a search for lower states, in our DFT code (112 atoms): 18 s on one H100.", "HSE06 relaxation, with a search for lower states, in our DFT code (112 atoms): 21 s on one H200.", "HSE06 band edges of the host in our DFT code (28 atoms): 30 s on 16 vCPUs (AMD EPYC).", "HSE06 relaxation of the host's own cell in our DFT code (28 atoms): 87 s on 8 vCPUs (AMD EPYC).", "HSE06 band edges of the host in our DFT code (28 atoms): 61 s on 8 vCPUs (AMD EPYC).", "HSE06 relaxation, with a search for lower states, in our DFT code, 4 runs (112 atoms): 24 to 74 s each on one H100.", "DD-RSH-CAM single point, with a search for lower states, in our DFT code (112 atoms): 419 s on 16 vCPUs (AMD EPYC).", "DD-RSH-CAM relaxation, with a search for lower states, in our DFT code (112 atoms): 544 s on 16 vCPUs (AMD EPYC).", "DD-RSH-CAM band edges of the host in our DFT code (28 atoms): 41 s on 16 vCPUs (AMD EPYC).", "DD-RSH-CAM relaxation of the host's own cell in our DFT code (28 atoms): 169 s on 8 vCPUs (Intel Xeon).", "DD-RSH-CAM band edges of the host in our DFT code (28 atoms): 123 s on 8 vCPUs (AMD EPYC).", "DD-RSH-CAM relaxation, with a search for lower states, in our DFT code, 3 runs (112 atoms): 35 to 117 s each on one H100.", "DD-RSH-CAM single point, with a search for lower states, in our DFT code (112 atoms): 16 s on one H100.", "r²SCAN single point, with a search for lower states, in our DFT code, 3 runs (112 atoms): 49 to 63 s each on 16 vCPUs (Intel Xeon).", "r²SCAN single point of a reference in our DFT code, 2 runs (1 to 2 atoms): 3 to 6 s each on 8 vCPUs (AMD EPYC)."]}